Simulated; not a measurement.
{"formula": "NiNb2O6", "space_group": "Pbcn", "property": "relaxed structure and ground state", "method": {"name": "r²SCAN+U (U = 2.4 eV on Ni)", "program": "dft", "in_general": "The crystal is relaxed with density functional theory in a plane-wave PAW code, using r²SCAN+U, with spin. That is r²SCAN, a meta-GGA functional, with Dudarev's U of 1.4 eV on Ti, 1 eV on V, 1 eV on Cr, 1.7 eV on Mn, 2.5 eV on Fe, 2.3 eV on Co, 2.4 eV on Ni, 2.7 eV on Mo and 3 eV on W. DFT starts from a learned potential's guess (PET-MAD or PET-OMat) where that lies near the starting structure, and from the starting structure too where the guess goes far. A few collinear magnetic orders are tried wherever a moment survives, and the relaxation keeps the starting symmetry unless such an order, or an order of the orbitals, lowers it. All this is at 0 K, for perfectly ordered crystals, without zero-point energy, spin–orbit coupling or long-range dispersion forces. Each U acts on the metal's d orbitals, made orthogonal to its neighbours' orbitals. Shinagawa et al. fitted the values to oxides' enthalpies and cathodes' voltages (2026, arXiv:2611.35542), and we refitted V's and Fe's to measured enthalpies, since theirs act on other orbitals and are too strong on these. With a U the d electrons can settle in several states. So where a magnetic ion's electrons have a choice of orbitals, or a magnet has little or no gap, the DFT code searches for the lowest state within the cell. Where its orbitals have less symmetry than the crystal, the atoms are free to follow. Bonding puts some charge into orbitals that are formally empty, most often under 0.4 of an electron for each orbital and spin, but up to about 0.75 in those that point at the anions around trivalent or tetravalent Mn or Ni. So a d shell's printed occupations add up to more than its ion's count, by about 0.3 for a divalent ion in an oxide, 1 for a trivalent one, 2 for a tetravalent one, and 2 to 4.5 where it is formally empty.", "caveats": ["The reference energies of O₂, F₂, Cl₂ and each metal with a U, and most values of U, were fitted to measured formation enthalpies, which may have included this crystal's."]}, "caution": "Some of these results are doubtful; see the notes after them.", "structure": {"cell": {"a": 14.085, "b": 5.701, "c": 5.021}, "sites": [["Ni", "4c", 0, 0.1546, 0.25], ["Nb", "8d", 0.1589, 0.3173, 0.7456], ["O", "8d", 0.0787, 0.1155, 0.9109], ["O", "8d", 0.0945, 0.3929, 0.4214], ["O", "8d", 0.2442, 0.3763, 0.0751]], "relaxed_in": "r²SCAN+U (U = 2.4 eV on Ni)", "starting_structure": "a measured one from the Crystallography Open Database", "before_relaxation": {"space_group": "Pbcn", "cell": {"a": 14.032, "b": 5.687, "c": 5.033}, "sites": [["Ni", "4c", 0, 0.1554, 0.25], ["Nb", "8d", 0.1591, 0.319, 0.745], ["O", "8d", 0.079, 0.117, 0.912], ["O", "8d", 0.094, 0.391, 0.425], ["O", "8d", 0.243, 0.378, 0.078]]}}, "values": {"volume_Å3_per_atom": 11.2, "density_g_per_cm3": 5.61, "formation_energy_eV_per_atom": -2.65, "band_gap_eV": 3.16, "least_direct_gap_eV": 3.55, "magnetic_order": "ferromagnetic", "net_spin_moment_μB_per_formula_unit": 2.0, "largest_atomic_spin_moment_μB": 1.7}, "measured": ["Measured at an unlisted temperature: a = 14.032 Å, b = 5.687 Å and c = 5.033 Å (Wichmann and Müller-Buschbaum, Zeitschrift für anorganische und allgemeine Chemie, 1983; COD 2002316). The relaxed volume is 0.4% larger. In the measured cell, the relaxed fractional coordinates put every atom within 0.03 Å of its measured place."], "notes_on_the_results": {"notes": ["Relaxed NiNb₂O₆: space group Pbcn, 36 atoms in the primitive cell, 11.20 Å³ per atom, 5.61 g/cm³", "Neighbours: Ni has 6 O (2 at 2.04, 2 at 2.06 and 2 at 2.09 Å) [NiO₆ octahedron, angles 83 to 99°]. Nb has 6 O at 1.81 to 2.29 Å [NbO₆ octahedron, uneven bonds, angles 76 to 106°]. O1 has 1 Nb at 1.81 Å and 2 Ni at 2.04 and 2.06 Å. O2 has 2 Nb at 1.91 and 2.08 Å and 1 Ni at 2.09 Å. O3 has 3 Nb (1 at 1.95, 1 at 2.07 and 1 at 2.29 Å). The shortest Ni–Ni distance is 3.07 Å, Nb–Nb 3.26 Å and Ni–Nb 3.47 Å.", "Formation energy: −2.650 eV per atom, from Ni's fitted energy, bcc Nb (space group Im-3m) and O₂'s fitted energy.", "Magnetism: undecided, since the lowest states are too close to rank with confidence. One has opposed spins and no net moment, and the results here are for another, which is ferromagnetic, with a net moment of 2.00 μB per formula unit (μ₀M = 0.231 T). The moments within atomic spheres, whose radii are about 0.4 of each atom's shortest bond and so grow with it, are Ni 1.70, O1 0.05 μB.", "This is the lowest state found from 12 collinear starts. On the structure relaxed from parallel spins, rougher runs with fewer k-points give the states these energies in meV per Ni, by the share of Ni–Ni pairs that are opposed: none at 3.07 Å, all at 4.67 Å, none at 5.02 Å and half at 7.56 Å, −0.1; none at 3.07 Å, none at 4.67 Å, none at 5.02 Å and half at 7.56 Å, 0.0; none at 3.07 Å, none at 4.67 Å, none at 5.02 Å and all at 7.56 Å, 0.0; parallel, 0; all at 3.07 Å, all at 4.67 Å, none at 5.02 Å and none at 7.56 Å, +2.5. The differences below zero are too small for those runs to tell, and weren't followed up. The gap depends on the order: in r²SCAN+U and on the same k-points, the other state, with opposed spins and no net moment, has a gap that is 0.15 eV wider. In the rougher runs, an opposed order at +2.6 meV per Ni has a gap in r²SCAN+U that is 0.30 eV wider than parallel spins'. The list leaves out further states, from +1.3 up.", "Occupations of the d shells' natural orbitals, out of 1 for each spin, with U = 2.4 eV on Ni: Ni, majority 1.00 × 3, 0.99 × 2 and minority 0.99 × 3, 0.13 × 2.", "Band gap (r²SCAN+U): 3.16 eV, from the top of the valence bands at a point near k = (0, 0.2, 0.28) in the majority spin to the bottom of the conduction bands at a point near k = (0, 0, 0.17) in the other. At their nearest, the two edges' k-points lie 0.26 Å⁻¹ apart. The least direct gap within one spin is 3.55 eV, at a point near k = (0, 0, 0.14). Here k is in the reciprocal axes of the conventional cell."]}, "run_times": {"this_calculation": ["The learned potential PET-OMat, first guess at the structure, which DFT may not use (36 atoms): 10 s on 4 vCPUs (AMD EPYC).", "r²SCAN+U single point, 10 runs: from 7 s (36 atoms, 18 k-points, light settings) to 87 s (72 atoms, 12 k-points, spin-polarised, light settings) on 4 vCPUs, summing to 7.5 min.", "r²SCAN+U single point, 9 runs (spin-polarised): from 10 s (36 atoms, 18 k-points, light settings) to 77 s (36 atoms, 100 k-points) on 16 vCPUs, summing to 6.0 min.", "r²SCAN+U relaxation (36 atoms, 24 k-points, spin-polarised, 6 steps): 28 s on 16 vCPUs (Intel Xeon).", "r²SCAN+U single point with band energies (36 atoms, 100 k-points, bands at 49 k-points, spin-polarised): 2.1 min on 16 vCPUs (AMD EPYC).", "r²SCAN+U single point with band energies (36 atoms, 100 k-points, bands at 18 k-points, spin-polarised): 4 s on one H100 GPU.", "Together these used 2.8 vCPU-hours and 4 s of an H100."]}}